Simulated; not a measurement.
{"formula": "Ca3AgAl3Ge2", "space_group": "P-62m", "property": "electric field gradients and quadrupole couplings", "method": {"name": "r²SCAN", "program": "dft", "known_error": "In our tests on 74 crystals, 83 quadrupole couplings of various elements lay typically 10% from the measured ones, and within 25% four times in five, though small ones can be far off."}, "notes": ["The gradients are for atoms at rest. Vzz is the tensor's principal value of largest size. A coupling is the size of eQVzz/h, for the isotope's tabulated quadrupole moment Q (Stone, IAEA, INDC(NDS)-0833, 2021)."], "caution": "Some of these results are doubtful; see the notes after them.", "structure": {"cell": {"a": 7, "c": 4.448}, "sites": [["Ca", "3f", 0.4281, 0, 0], ["Ag", "1a", 0, 0, 0], ["Al", "3g", 0.7618, 0, 0.5], ["Ge", "2d", "1/3", "2/3", 0.5]], "relaxed_in": "r²SCAN", "starting_structure": "a calculated one from the Alexandria database"}, "values": {"sites": {"Ca": {"Vzz_1e21_V_per_m2": -0.58, "asymmetry": 0.98, "isotope": "43Ca", "quadrupole_coupling_size_MHz": 0.567, "highest_NQR_line_MHz": 0.109}, "Ag": {"Vzz_1e21_V_per_m2": -0.92, "asymmetry": 0.0}, "Al": {"Vzz_1e21_V_per_m2": -1.37, "asymmetry": 0.26, "Vzz_axis": "along c", "isotope": "27Al", "quadrupole_coupling_size_MHz": 4.84, "highest_NQR_line_MHz": 1.43}, "Ge": {"Vzz_1e21_V_per_m2": -12.8, "asymmetry": 0.0, "isotope": "73Ge", "quadrupole_coupling_size_MHz": 60.4, "highest_NQR_line_MHz": 10.1}}}, "ground_state": {"method": "r²SCAN", "program": "dft", "energy_above_hull_meV_per_atom": 0, "magnetic_order": "none"}, "notes_on_the_results": {"notes": ["By Löwdin's projections, Al's p orbital along the axis of Vzz holds 0.95 electrons, and the two across it 0.69 each on average. These counts move charge from anions to cations, so they compare only between sites with like neighbours, and to about 0.03 electron. In our tests such counts followed large changes of a gradient, but not always those of about 10%.", "At Ca, Ag and Ge, a coarser mesh of k-points may change the gradient by up to a quarter, or by 0.04 × 10²¹ V/m² where it is small.", "Where the asymmetry is near 1, Vzz's sign and axis say little."]}, "run_times": {"this_property": ["r²SCAN single point with electric field gradients (9 atoms, 2,592 k-points): 14 s on 16 vCPUs (AMD EPYC).", "r²SCAN single point with electric field gradients (9 atoms, 1,134 k-points): 28 s on 4 vCPUs (AMD EPYC).", "r²SCAN single point (9 atoms, 539 k-points): 18 s on 4 vCPUs (AMD EPYC).", "Together these used 6.8 vCPU-minutes."]}}